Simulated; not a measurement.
{"material": "amorphous SiO₂/largely crystalline HfO₂ with an oxide layer of 75% Ti and 25% Nb", "family": "dipole layers between amorphous silica and largely crystalline hafnia", "design": {"dopant": "Ti", "codopant": "Nb", "share": 25}, "added_cations_1e14_per_cm2": {"Nb": 1.81, "Ti": 5.44}, "method": "Learned potentials made this structure. NEP89 quenched the two films, and PET-MAD relaxed them, and then, with every mass set to 25 u, melted the middle of the stack at 5000 K, held it at 3200 K for 4.5 ps, cooled it to 1400 K in 9 ps and then to 100 K, and relaxed it. r²SCAN at 500 eV (PAW, Γ point, dipole correction) then relaxed it for up to 12 steps, towards 0.12 eV/Å. Atoms tagged 0 stayed where the potentials put them, and those tagged 2 moved as one body. The undoped stacks' and crystalline oxides' values were calculated beforehand in the DFT code, with the same PAW files. A threshold shift is the vacuum step of a blank, which is the same stack with a layer of HfO₂, less this stack's.", "check_against_measurements": "This method missed its check: for six elements, differences between mean shifts were 0.32 V off, where 0.25 was allowed and predicting no change gives 0.44. That supports a large change's direction, and not its size. The other quantities are unchecked. No measured shift was compared for Nb. Measured with Ti alone, in other stacks: about +0.25 V for 1 nm of its oxide (Maeng et al., Applied Physics Letters 96, 082905, 2010).", "limits": "There is no silicon channel, gate metal or fixed charge, and the layer was put at the interface by hand. The potentials have no explicit long-range electrostatics. PET-MAD's energies favour large dipoles more than r²SCAN's do, so it probably exaggerates differences between layers. The slab's free faces can set its gap. The melt's height is fixed by an assumed volume for each oxide, which the added thickness mostly repeats.", "note": "This is one small glass. Its step scatters from glass to glass by 0.6 to 1.2 V, depending on the layer, so only the mean of many is a prediction. A state's shares are as the DFT code divides it among the atoms, and another division would give other shares.", "zero_of_the_shifts": "The blank only adds HfO₂ to HfO₂, which should shift nothing, yet its vacuum step lies 0.26 ± 0.05 V from that of the stack with no layer, for an unknown cause. So the zero of these shifts is unsure by about that much, and those from the blank were mostly more negative than the measured ones. This layer's mean shift is negative from the blank and positive from the stack with no layer, so the calculation doesn't show which way it moves a threshold.", "threshold_shift_of_all_cells_V": {"mean": -0.107, "standard_error": 0.066, "cells": 125, "mean_from_the_stack_with_no_layer": 0.155}, "r2SCAN": {"vacuum_step_hafnia_less_silica_eV": -1.688, "slab_gap_eV": 3.539, "highest_filled_state_shares": {"O": 0.95, "Si": 0.01, "Hf": 0.02, "Ti": 0.01, "Nb": 0.0}, "lowest_empty_state_shares": {"O": 0.21, "Si": 0.0, "Hf": 0.03, "Ti": 0.75, "Nb": 0.01}, "threshold_shift_V": 0.095, "largest_force_left_eV_per_angstrom": 0.098, "dopants": {"Nb": {"effective_coordination_number": 4.51, "oxygen_bond_angstrom": 1.891, "share_of_its_oxygens_on_Si": 0.44, "share_of_its_oxygens_on_Hf": 0.33}, "Ti": {"effective_coordination_number": 4.3, "oxygen_bond_angstrom": 1.862, "share_of_its_oxygens_on_Si": 0.18, "share_of_its_oxygens_on_Hf": 0.59}}, "Si_O_Si_bridges": 44, "oxygens_on_one_Si": 8, "O_O_bonds": 0}, "structure_from_the_learned_potentials": {"cell_angstrom": [10.5, 10.5, 29.0], "elements": "O O O Si O O Si O O Si Si Si O O Si Si O Si O Si O Si Si Si O O Si O Si O O O Si Si O O Si O O Si O O Si O O O O O O O O O O Si O Si Si O O Si O O O O O O O O Si O O O O O O O Hf Hf Hf Hf Hf Hf O Hf O Hf O O O O Hf O Hf O O O Hf O O Hf O O O O O O Hf Hf O O O O Hf Hf O O O O O O O O O O Hf O O O O O Hf Hf Hf Hf O Hf O Hf O O O O O Hf O Ti O Nb O Nb O Ti O O O O O O Ti O O O Ti Ti O O Ti O O", "tags": "1001000010000011101111011111001000101000010000101111001100011000011101012112222121111112122211222211221111112121212121112122212122112222121212211111111111111111111111111", "positions_angstrom": [[0.047, 0.352, 11.85], [1.394, 6.51, 7.36], [8.62, 4.161, 5.103], [0.177, 6.854, 11.083], [8.257, 10.079, 8.642], [5.277, 7.773, 5.574], [3.845, 8.242, 6.142], [9.301, 0.424, 6.541], [5.23, 8.313, 10.029], [4.896, 7.31, 8.853], [1.675, 0.043, 8.728], [8.517, 4.153, 8.231], [9.757, 8.275, 7.274], [2.667, 0.768, 7.691], [7.943, 0.037, 10.164], [7.729, 2.996, 10.492], [4.556, 2.467, 12.52], [6.628, 7.547, 6.428], [4.063, 6.098, 9.542], [1.629, 0.531, 11.729], [4.02, 2.133, 9.84], [5.543, 9.296, 11.251], [4.367, 3.67, 6.145], [3.63, 9.748, 13.38], [8.62, 9.38, 11.044], [9.545, 5.808, 11.655], [8.256, 5.14, 12.42], [1.273, 4.722, 14.826], [2.022, 5.938, 5.977], [6.277, 7.185, 7.995], [6.374, 0.002, 10.574], [3.202, 4.806, 6.011], [3.911, 0.792, 6.681], [8.727, 9.536, 7.192], [6.43, 2.712, 9.561], [3.847, 7.892, 7.746], [9.703, 9.52, 12.229], [3.892, 2.138, 5.723], [4.679, 3.568, 7.735], [0.535, 7.675, 8.081], [0.061, 2.708, 6.271], [7.758, 3.641, 11.98], [7.195, 4.681, 5.773], [7.486, 8.92, 6.36], [1.434, 8.998, 8.324], [0.747, 5.16, 5.261], [8.984, 9.805, 13.629], [3.81, 9.864, 5.9], [10.42, 7.154, 9.503], [8.418, 1.534, 10.601], [4.543, 0.23, 14.305], [2.107, 2.07, 11.705], [7.202, 4.192, 7.311], [10.064, 4.243, 5.922], [6.907, 6.037, 12.546], [3.261, 5.853, 10.954], [5.148, 2.332, 8.663], [7.341, 6.294, 5.712], [0.371, 0.977, 8.527], [3.534, 2.713, 11.277], [2.083, 10.45, 10.276], [2.702, 7.331, 5.388], [9.688, 4.899, 7.374], [8.979, 2.593, 8.347], [5.714, 4.137, 5.295], [1.718, 6.323, 11.086], [3.278, 4.282, 11.166], [8.289, 4.412, 9.777], [9.943, 1.676, 7.396], [10.046, 6.117, 16.64], [5.21, 1.019, 7.676], [2.135, 10.295, 13.1], [10.017, 0.828, 23.897], [1.122, 4.336, 18.118], [8.484, 8.167, 15.776], [1.268, 3.221, 21.881], [3.02, 4.638, 22.363], [1.268, 1.976, 23.469], [8.273, 7.22, 23.472], [9.982, 5.656, 18.601], [6.52, 4.64, 22.362], [8.302, 2.9, 19.754], [1.495, 1.745, 17.802], [8.237, 8.315, 19.808], [1.592, 6.721, 18.804], [2.874, 0.326, 18.384], [6.483, 9.652, 20.118], [8.279, 8.47, 21.89], [8.057, 6.952, 18.236], [1.269, 5.749, 22.082], [10.02, 9.885, 22.375], [1.271, 8.47, 21.889], [1.33, 3.049, 19.724], [8.301, 4.45, 18.478], [10.024, 8.517, 23.852], [3.019, 8.519, 23.845], [8.269, 1.974, 23.467], [3.017, 3.271, 23.838], [4.459, 6.399, 19.124], [6.52, 5.54, 18.806], [10.018, 3.27, 23.843], [4.768, 0.5, 22.079], [9.963, 9.661, 20.261], [8.709, 4.993, 13.963], [6.569, 1.78, 19.892], [3.015, 4.381, 20.012], [4.99, 8.24, 19.765], [1.664, 3.181, 16.27], [4.771, 5.753, 22.074], [1.112, 9.685, 18.332], [6.517, 3.27, 23.833], [0.093, 8.152, 12.072], [3.017, 9.887, 22.372], [6.675, 0.377, 18.162], [3.024, 6.076, 23.891], [6.502, 4.246, 20.337], [8.271, 0.497, 22.083], [10.13, 4.37, 20.265], [4.874, 5.479, 14.545], [10.14, 1.862, 19.755], [3.019, 0.83, 23.894], [6.591, 7.079, 20.232], [1.267, 0.498, 22.084], [4.766, 3.226, 21.879], [6.518, 9.888, 22.371], [9.93, 7.153, 19.957], [6.521, 6.076, 23.89], [5.696, 8.602, 17.77], [8.275, 3.221, 21.881], [8.272, 5.75, 22.079], [9.942, 0.429, 18.25], [4.828, 2.785, 19.711], [4.767, 1.976, 23.463], [4.772, 7.223, 23.469], [10.02, 6.075, 23.895], [10.02, 4.636, 22.367], [2.77, 2.254, 14.947], [1.271, 7.222, 23.474], [3.472, 6.878, 16.842], [6.522, 8.518, 23.843], [3.112, 9.314, 19.988], [4.77, 8.475, 21.887], [6.516, 0.83, 23.892], [1.093, 8.39, 19.818], [3.392, 9.742, 16.804], [2.956, 5.616, 18.299], [9.917, 0.248, 16.264], [5.453, 6.909, 13.394], [4.125, 6.602, 12.106], [10.036, 4.889, 15.281], [5.485, 2.984, 15.439], [4.149, 8.306, 16.082], [4.754, 1.132, 18.258], [7.018, 0.074, 16.166], [3.671, 8.317, 14.163], [10.088, 3.245, 16.086], [6.158, 8.529, 12.53], [4.164, 9.855, 11.85], [8.568, 9.977, 15.4], [3.241, 4.357, 16.804], [8.366, 9.593, 18.263], [8.249, 1.65, 18.101], [5.04, 4.567, 16.142], [4.411, 2.026, 14.286], [2.962, 1.773, 19.952], [5.868, 7.822, 15.199], [7.053, 7.65, 16.654], [6.396, 5.817, 16.728], [5.283, 3.982, 18.138]]}, "structure_after_r2SCAN": {"cell_angstrom": [10.5, 10.5, 29.0], "elements": "O O O Si O O Si O O Si Si Si O O Si Si O Si O Si O Si Si Si O O Si O Si O O O Si Si O O Si O O Si O O Si O O O O O O O O O O Si O Si Si O O Si O O O O O O O O Si O O O O O O O Hf Hf Hf Hf Hf Hf O Hf O Hf O O O O Hf O Hf O O O Hf O O Hf O O O O O O Hf Hf O O O O Hf Hf O O O O O O O O O O Hf O O O O O Hf Hf Hf Hf O Hf O Hf O O O O O Hf O Ti O Nb O Nb O Ti O O O O O O Ti O O O Ti Ti O O Ti O O", "tags": "1001000010000011101111011111001000101000010000101111001100011000011101012112222121111112122211222211221111112121212121112122212122112222121212211111111111111111111111111", "positions_angstrom": [[0.234, 0.353, 11.972], [1.394, 6.51, 7.36], [8.62, 4.161, 5.103], [0.345, 6.839, 11.094], [8.257, 10.079, 8.642], [5.277, 7.773, 5.574], [3.845, 8.242, 6.142], [9.301, 0.424, 6.541], [5.266, 8.332, 9.989], [4.896, 7.31, 8.853], [1.675, 0.043, 8.728], [8.517, 4.153, 8.231], [9.757, 8.275, 7.274], [2.667, 0.768, 7.691], [8.027, 0.067, 10.164], [7.752, 3.018, 10.5], [4.868, 2.509, 12.407], [6.628, 7.547, 6.428], [4.138, 6.074, 9.569], [1.822, 0.445, 11.806], [4.034, 2.114, 9.836], [5.661, 9.255, 11.217], [4.367, 3.67, 6.145], [3.876, 9.69, 13.396], [8.791, 9.448, 11.018], [9.802, 5.706, 11.654], [8.575, 5.04, 12.507], [1.833, 4.611, 14.81], [2.022, 5.938, 5.977], [6.277, 7.185, 7.995], [6.474, -0.005, 10.601], [3.202, 4.806, 6.011], [3.911, 0.792, 6.681], [8.727, 9.536, 7.192], [6.438, 2.716, 9.58], [3.847, 7.892, 7.746], [9.845, 9.525, 12.226], [3.892, 2.138, 5.723], [4.679, 3.568, 7.735], [0.535, 7.675, 8.081], [0.061, 2.708, 6.271], [7.89, 3.64, 11.999], [7.195, 4.681, 5.773], [7.486, 8.92, 6.36], [1.434, 8.998, 8.324], [0.747, 5.16, 5.261], [9.119, 9.768, 13.629], [3.81, 9.864, 5.9], [10.523, 7.119, 9.526], [8.478, 1.567, 10.599], [4.931, 0.175, 14.153], [2.354, 1.962, 11.873], [7.202, 4.192, 7.311], [10.064, 4.243, 5.922], [7.326, 6.047, 12.763], [3.415, 5.818, 11.016], [5.148, 2.332, 8.663], [7.341, 6.294, 5.712], [0.371, 0.977, 8.527], [3.68, 2.693, 11.305], [2.126, 10.449, 10.277], [2.702, 7.331, 5.388], [9.688, 4.899, 7.374], [8.979, 2.593, 8.347], [5.714, 4.137, 5.295], [1.917, 6.414, 11.165], [3.297, 4.242, 11.191], [8.288, 4.433, 9.773], [9.943, 1.676, 7.396], [10.641, 5.97, 16.605], [5.21, 1.019, 7.676], [2.342, 10.17, 13.176], [10.751, 0.678, 23.89], [1.835, 4.243, 18.116], [9.03, 8.068, 15.748], [2.001, 3.071, 21.874], [3.754, 4.488, 22.355], [2.001, 1.825, 23.462], [9.007, 7.07, 23.465], [10.7, 5.529, 18.575], [7.253, 4.489, 22.354], [9.023, 2.787, 19.744], [2.227, 1.668, 17.79], [8.934, 8.182, 19.784], [2.271, 6.582, 18.872], [3.573, 0.235, 18.4], [7.193, 9.51, 20.128], [9.013, 8.319, 21.882], [8.67, 6.87, 18.18], [2.003, 5.598, 22.074], [10.754, 9.734, 22.368], [2.005, 8.32, 21.881], [2.048, 2.93, 19.717], [9.014, 4.346, 18.468], [10.757, 8.366, 23.844], [3.753, 8.368, 23.838], [9.002, 1.823, 23.46], [3.751, 3.121, 23.83], [5.177, 6.255, 19.098], [7.222, 5.409, 18.768], [10.752, 3.119, 23.835], [5.502, 0.35, 22.071], [10.677, 9.524, 20.265], [9.198, 4.731, 13.969], [7.289, 1.656, 19.929], [3.746, 4.248, 20.005], [5.689, 8.085, 19.766], [2.304, 3.132, 16.259], [5.504, 5.602, 22.066], [1.819, 9.585, 18.326], [7.25, 3.119, 23.826], [0.193, 8.139, 12.065], [3.751, 9.736, 22.364], [7.367, 0.261, 18.249], [3.758, 5.925, 23.883], [7.218, 4.123, 20.315], [9.005, 0.346, 22.075], [10.85, 4.248, 20.251], [5.296, 5.434, 14.625], [10.863, 1.745, 19.726], [3.752, 0.68, 23.886], [7.297, 6.935, 20.222], [2.0, 0.348, 22.077], [5.5, 3.076, 21.871], [7.252, 9.737, 22.363], [10.611, 7.035, 19.904], [7.254, 5.926, 23.882], [6.326, 8.523, 17.807], [9.008, 3.071, 21.873], [9.005, 5.599, 22.071], [10.644, 0.327, 18.197], [5.539, 2.666, 19.708], [5.501, 1.826, 23.456], [5.506, 7.072, 23.461], [10.753, 5.924, 23.887], [10.754, 4.486, 22.359], [3.361, 2.201, 14.915], [2.004, 7.071, 23.466], [4.011, 6.883, 16.928], [7.255, 8.368, 23.835], [3.826, 9.181, 19.979], [5.504, 8.324, 21.879], [7.25, 0.679, 23.884], [1.79, 8.286, 19.811], [4.063, 9.782, 16.73], [3.641, 5.52, 18.292], [10.555, 0.148, 16.221], [5.759, 6.86, 13.416], [4.422, 6.418, 12.149], [10.584, 4.717, 15.263], [6.13, 2.894, 15.257], [4.674, 8.265, 16.069], [5.461, 1.025, 18.301], [7.608, -0.023, 16.232], [4.044, 8.261, 14.192], [10.722, 3.13, 16.163], [6.342, 8.448, 12.432], [4.273, 9.765, 11.829], [9.116, 9.901, 15.445], [3.919, 4.286, 16.797], [9.081, 9.494, 18.268], [8.94, 1.544, 18.111], [5.705, 4.408, 16.105], [4.945, 1.98, 14.157], [3.664, 1.648, 19.976], [6.344, 7.784, 15.19], [7.604, 7.557, 16.625], [7.018, 5.71, 16.676], [6.004, 3.823, 18.094]]}, "run_times": ["melt and quench of 2 cells with the learned potential PET-MAD, 64 runs (169 atoms): 2,472 to 5,498 s each on 4 vCPUs (AMD EPYC, Intel Xeon).", "r²SCAN relaxation, 127 runs (169 atoms): 113 to 826 s each on 16 vCPUs (AMD EPYC, Intel Xeon).", "HSE06 single point, 4 runs (169 atoms): 507 to 950 s each on 16 vCPUs (AMD EPYC, Intel Xeon)."]}